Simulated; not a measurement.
{"formula": "MnAu5Bi", "space_group": "P4/mmm", "property": "electric field gradients and quadrupole couplings", "method": {"name": "r²SCAN", "program": "dft", "known_error": "These runs use the DFT code's usual PAW data, as the ground state did."}, "notes": ["Spin–orbit coupling is left out, which can move the gradients at and beside Au and Bi. In our tests it moved some heavy elements' by next to nothing, and Bi's in Bi₂Se₃ by over half.", "The gradients are those of the magnetic state, whose order, uneven filling of the orbitals or slight distortion can give a site a gradient or an asymmetry that the structure's symmetry forbids. Where it makes a site's atoms differ, the largest is given. An NQR line leaves out the hyperfine field of that order, which would split it.", "The remaining notes are on the crystal's structure and ground state.", "r²SCAN can give a metal moments that are too large, or that the real one lacks, and can choose the wrong order."], "caution": "Some of these results are doubtful; see the notes after them.", "structure": {"cell": {"a": 4.025, "c": 8.711}, "sites": [["Mn", "1a", 0, 0, 0], ["Au", "1c", 0.5, 0.5, 0], ["Au", "4i", 0, 0.5, 0.2378], ["Bi", "1d", 0.5, 0.5, 0.5]], "relaxed_in": "r²SCAN", "starting_structure": "a calculated one from the Alexandria database"}, "values": {"sites": {"Mn": {"Vzz_1e21_V_per_m2": -0.31, "asymmetry": 0.86, "isotope": "55Mn", "quadrupole_coupling_size_MHz": 2.5, "highest_NQR_line_MHz": 0.678}, "Au1": {"Vzz_1e21_V_per_m2": -8.58, "asymmetry": 0.18, "isotope": "197Au", "quadrupole_coupling_size_MHz": 113, "highest_NQR_line_MHz": 57.0}, "Au2": {"Vzz_1e21_V_per_m2": 6.98, "asymmetry": 0.33, "isotope": "197Au", "quadrupole_coupling_size_MHz": 92.4, "highest_NQR_line_MHz": 47.0}, "Bi": {"Vzz_1e21_V_per_m2": 10.7, "asymmetry": 0.24, "Vzz_axis": "along c", "isotope": "209Bi", "quadrupole_coupling_size_MHz": 109, "highest_NQR_line_MHz": 18.1}}}, "ground_state": {"method": "r²SCAN", "program": "dft", "energy_above_hull_meV_per_atom": 77, "magnetic_order": "antiferromagnetic"}, "notes_on_the_results": {"notes": ["The gradients are for atoms at rest. Vzz is the tensor's principal value of largest size. A coupling is the size of eQVzz/h, for the isotope's tabulated quadrupole moment Q (Stone, IAEA, INDC(NDS)-0833, 2021, and for Bi arXiv:2503.19488). A site's number counts its element's sites in the structure's order.", "At Bi, a coarser mesh of k-points changes the gradient by 6%.", "By Löwdin's projections in the DFT code, Bi's p orbital along the axis of Vzz holds 1.11 electrons, and the two across it 1.11 each on average. These counts move charge from anions to cations, so they compare only between sites with like neighbours, and to about 0.03 electron. In our tests an imbalance of under 0.2 electron followed the gradient poorly.", "The gradient at Au1 and Au2 is less sure than the known error says. Those of linear gold(I) were 11 to 38% too small, and those of square-planar gold(III) up to 1.9 mm/s off, most of all where the measured one is near zero.", "At Mn, Au1 and Au2, a coarser mesh of k-points may change the gradient by up to a quarter, or by 0.04 × 10²¹ V/m² where it is small.", "Where the asymmetry is near 1, Vzz's sign and axis say little."]}, "run_times": {"this_property": ["r²SCAN single point with electric field gradients (14 atoms, 640 k-points, spin-polarised): 96 s on 16 vCPUs (Intel Xeon).", "r²SCAN single point with electric field gradients on a coarser k-mesh as a check (14 atoms, 288 k-points, spin-polarised): 60 s on 16 vCPUs (Intel Xeon).", "r²SCAN single point (14 atoms, 288 k-points, spin-polarised): 34 s on 16 vCPUs (AMD EPYC).", "Together these used 51 vCPU-minutes."]}}